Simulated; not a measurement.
{"reaction": "Ga(thd)3 → Ga(thd)2 + thd", "what": "Loss of thd from tris(2,2,6,6-tetramethyl-3,5-heptanedionato)gallium as a radical, in the gas", "ligands": {"thd": "2,2,6,6-tetramethyl-3,5-heptanedionato"}, "about": "Each species is calculated as one uncharged molecule in vacuum, in its lowest form found, whatever its form in a real solid, liquid or vapour. Molecules are chosen to fill series, and some have never been made.", "series": ["Loss of thd from M(thd)3 as a radical, in the gas", "Loss of X from GaX3 as a radical, in the gas"], "method": {"program": "The DFT code, in Gaussian basis sets, with all electrons and scalar relativity (X2C).", "structures": "Shapes, conformers and spins were searched with the learned potential OrbMol-v2. The lowest few of each spin were then relaxed in PBE0-D3(BJ), which also gave the harmonic vibrations. That used x2c-TZVPPall on C and H, and the energies' basis on other atoms.", "energies": "Single points on those structures, each with a search for lower electronic states, in x2c-TZVPPall (quadruple zeta from K on) with added diffuse functions, and with no counterpoise correction. Open shells are unrestricted, and so is a singlet where that lowers it. Each species has the spin that is lowest in ωB97M-V, which is the main method. ωB97M(2) is a double hybrid.", "thermal_terms": "An ideal gas at 1 bar, of rigid rotors with PBE0-D3(BJ)'s unscaled harmonic vibrations. The entropy of modes under about 100 cm⁻¹ is damped by Grimme's formula. Only one conformer counts, so entropies and free energies of floppy molecules are rough. All the methods share these terms, and the spin–orbit shift.", "charges_and_bond_orders": "Intrinsic charges and spin populations come from the DFT code's own form of intrinsic atomic orbitals, and bond orders are Wiberg–Mayer indices in similar orbitals.", "spin_orbit_coupling": "Only degenerate radicals' first-order lowering is counted, from their PBE0 orbitals, or for a free atom from the DFT code's built-in PBE atom."}, "check_against_measurements": "This reaction counts as unchecked, as the check had too few cases like it. On 36 measured main-group bond enthalpies (nearly all to H, halogens or alkyls, and none of them to Ga or In), ωB97M-V is off by a mean of 10 kJ/mol (3.1%), and passes the marks that were set beforehand.", "check_of_the_search": "Of 139 random reactions that were searched again, with 2.5 times the effort and other random starts, 0 of 263 species and 2 of 32 saddles came out over 4 kJ/mol lower. The largest fall in a barrier was 41 kJ/mol (13%). The reaction enthalpies moved by a mean of 0.1 kJ/mol (0.04%). That leaves out 1 whose repeat hadn't ended.", "products_less_reactants": {"enthalpy_at_298_K_kJ_per_mol": {"ωB97M-V": 445.3, "PBE0-D3(BJ)": 411.4, "r²SCAN-D4": 407.7, "ωB97M(2)": 445.4}, "agreement": "The 4 values agree on its sign. They span 38 kJ/mol, or 8% of ωB97M-V's.", "its_parts_kJ_per_mol": {"ωB97M-V electronic energy": 462.4, "spin–orbit shift": 0.0, "PBE0-D3(BJ) zero-point energy": -18.7, "heating to 298 K": 1.6}, "PBE0-D3(BJ)_entropy_at_298_K_J_per_mol_K": 237, "ωB97M-V_Gibbs_energy_at_1_bar_kJ_per_mol": {"298 K": 375, "500 K": 324, "700 K": 274}, "D3(BJ)_dispersion's_part_of_PBE0's_value_kJ_per_mol": 55.1}, "the_broken_bond_in_PBE0-D3(BJ)": {"ligand": "thd", "binds": "by 2 of its 2 possible donor atoms", "distances_Å": {"Ga–O": [1.963, 1.965]}, "sum_of_those_bonds'_orders": 0.86, "ligand's_intrinsic_charge_e": -0.4, "ligand's_Bader_charge_e": -0.71, "electronic_energy_to_part_the_unrelaxed_fragments_kJ_per_mol": 510, "their_relaxation_afterwards_kJ_per_mol": {"the rest": -36, "the ligand": -47}}, "ceilings_on_the_rate": {"method": "A rough ceiling, as no path was searched: the equilibrium constant, times the rate at which the two products would rejoin if every collision of hard spheres 5 Å across did so, and at most kT/h. A barrier to rejoining, a change of spin or the need to line up makes the real rate lower, perhaps by powers of ten. It's the forward rate alone, in the high-pressure limit, so a small molecule at a reactor's pressure can be far slower, and a surface far faster. The rates aren't checked against measurements, and an error of 10 kJ/mol changes one 8-fold at 300 °C. The methods share their entropies, whose error can be tenfold too, and isn't in the spread.", "200 °C": {"log10_of_the_rate_per_s": {"ωB97M-V": -27.0, "PBE0-D3(BJ)": -23.3, "r²SCAN-D4": -22.9, "ωB97M(2)": -27.0}, "spread_across_methods_in_powers_of_ten": 4.2, "in_ωB97M-V": {"set_by": "the products' parting", "ΔH_kJ_per_mol": 445, "log10_of_the_prefactor_of_exp(−ΔH/RT)_per_s": 22.1}}, "300 °C": {"log10_of_the_rate_per_s": {"ωB97M-V": -18.4, "PBE0-D3(BJ)": -15.3, "r²SCAN-D4": -15.0, "ωB97M(2)": -18.4}, "spread_across_methods_in_powers_of_ten": 3.4, "in_ωB97M-V": {"set_by": "the products' parting", "ΔH_kJ_per_mol": 444, "log10_of_the_prefactor_of_exp(−ΔH/RT)_per_s": 22.1}}, "400 °C": {"log10_of_the_rate_per_s": {"ωB97M-V": -12.3, "PBE0-D3(BJ)": -9.7, "r²SCAN-D4": -9.4, "ωB97M(2)": -12.3}, "spread_across_methods_in_powers_of_ten": 2.9, "in_ωB97M-V": {"set_by": "the products' parting", "ΔH_kJ_per_mol": 443, "log10_of_the_prefactor_of_exp(−ΔH/RT)_per_s": 22.1}}}, "species": [{"species": "Ga(thd)3", "name": "tris(2,2,6,6-tetramethyl-3,5-heptanedionato)gallium", "formula": "C33H57GaO6", "spin": "singlet", "starts_relaxed": {"by the learned potential": 60, "by DFT, until clearly higher": 2}, "in_PBE0-D3(BJ)": {"bonds_to_the_centre": [{"ligand": "thd", "count": 2, "binds": "by 2 of its 2 possible donor atoms", "distances_Å": {"Ga–O": [1.94, 1.955]}, "sum_of_those_bonds'_orders": 0.89, "ligand's_intrinsic_charge_e": -0.38}, {"ligand": "thd", "count": 1, "binds": "by 2 of its 2 possible donor atoms", "distances_Å": {"Ga–O": [1.963, 1.965]}, "sum_of_those_bonds'_orders": 0.86, "ligand's_intrinsic_charge_e": -0.4}], "angles_degrees": {"O–Ga–O": [88, 89, 90, 91, 92, 95, 176, 177, 180]}, "centre's_charge_e": {"intrinsic": 1.17, "Bader": 2.09}, "dipole_moment_D": 1.43, "highest_filled_level_eV": -6.52, "orbital_gap_eV": 5.36, "zero_point_energy_kJ_per_mol": 2228.5, "entropy_at_298_K_J_per_mol_K": 1098, "strongest_harmonic_infrared_bands_[cm⁻¹,km/mol]": [[1509, 510], [1574, 1570], [1635, 1429], [3046, 411], [3121, 458]], "atoms_Å": "Ga 0.000 0.000 0.000; C -1.104 -3.369 3.204; C -1.992 -2.130 3.051; C -1.556 -1.066 4.061; C -3.444 -2.508 3.309; C -1.744 -1.571 1.653; O -0.556 -1.179 1.457; C -2.755 -1.529 0.690; C -2.551 -1.118 -0.629; C -3.682 -1.140 -1.651; C -3.896 0.309 -2.102; C -3.224 -1.984 -2.843; C -4.990 -1.697 -1.106; O -1.447 -0.697 -1.089; H -1.394 -4.149 2.496; H -0.060 -3.115 3.027; H -1.202 -3.772 4.214; H -2.173 -0.169 3.977; H -0.519 -0.779 3.894; H -1.658 -1.455 5.076; H -3.545 -2.878 4.331; H -4.110 -1.649 3.200; H -3.785 -3.297 2.637; H -3.735 -1.870 0.969; H -4.224 0.935 -1.269; H -2.973 0.728 -2.499; H -4.665 0.345 -2.878; H -2.288 -1.601 -3.248; H -3.072 -3.025 -2.550; H -3.984 -1.958 -3.627; H -5.744 -1.684 -1.896; H -5.372 -1.100 -0.277; H -4.882 -2.730 -0.769; C 3.767 -2.327 0.435; C 3.453 -2.139 -1.054; C 2.834 -3.422 -1.612; C 4.740 -1.828 -1.806; C 2.407 -1.034 -1.142; O 1.309 -1.313 -0.574; C 2.675 0.173 -1.792; C 1.740 1.201 -1.931; C 2.066 2.479 -2.697; C 1.925 3.639 -1.705; C 1.029 2.632 -3.812; C 3.465 2.494 -3.297; O 0.570 1.173 -1.448; H 4.212 -1.423 0.857; H 2.859 -2.555 0.992; H 4.477 -3.148 0.562; H 3.534 -4.252 -1.492; H 1.910 -3.663 -1.087; H 2.608 -3.318 -2.675; H 4.559 -1.673 -2.871; H 5.239 -0.943 -1.407; H 5.429 -2.668 -1.704; H 3.643 0.303 -2.239; H 2.653 3.551 -0.896; H 2.098 4.588 -2.218; H 0.927 3.651 -1.268; H 1.187 3.576 -4.337; H 1.112 1.820 -4.538; H 0.020 2.622 -3.401; H 3.608 1.682 -4.013; H 3.619 3.435 -3.829; H 4.237 2.418 -2.529; C -2.562 3.892 0.475; C -2.308 3.122 1.774; C -3.500 2.206 2.065; C -2.135 4.107 2.922; C -1.089 2.234 1.536; O -1.237 1.407 0.591; C 0.070 2.364 2.305; C 1.231 1.617 2.095; C 2.475 1.821 2.956; C 3.631 2.176 2.017; C 2.324 2.910 4.008; C 2.768 0.485 3.645; O 1.367 0.729 1.206; H -1.725 4.555 0.242; H -2.696 3.204 -0.359; H -3.462 4.504 0.576; H -3.363 1.672 3.008; H -4.413 2.800 2.143; H -3.623 1.469 1.272; H -3.047 4.698 3.031; H -1.312 4.800 2.743; H -1.958 3.596 3.871; H 0.075 3.096 3.091; H 3.744 1.418 1.242; H 4.562 2.245 2.584; H 3.458 3.140 1.532; H 3.253 2.996 4.576; H 1.525 2.681 4.716; H 2.119 3.884 3.558; H 1.960 0.211 4.327; H 3.691 0.561 4.225; H 2.878 -0.311 2.909"}}, {"species": "Ga(thd)2", "name": "bis(2,2,6,6-tetramethyl-3,5-heptanedionato)gallium", "formula": "C22H38GaO4", "spin": "doublet", "⟨S²⟩_in_ωB97M-V": 0.777, "starts_relaxed": {"by the learned potential": 48, "by DFT, until clearly higher": 3}, "in_PBE0-D3(BJ)": {"bonds_to_the_centre": [{"ligand": "thd", "count": 1, "binds": "by 2 of its 2 possible donor atoms", "distances_Å": {"Ga–O": [1.861, 1.862]}, "sum_of_those_bonds'_orders": 1.11, "ligand's_intrinsic_charge_e": -0.35}, {"ligand": "thd", "count": 1, "binds": "by 2 of its 2 possible donor atoms", "distances_Å": {"Ga–O": [1.793, 1.793]}, "sum_of_those_bonds'_orders": 1.39, "ligand's_intrinsic_charge_e": -0.95}], "angles_degrees": {"O–Ga–O": [97, 109, 113]}, "centre's_charge_e": {"intrinsic": 1.29, "Bader": 1.99}, "centre's_intrinsic_spin_population": -0.01, "dipole_moment_D": 5.31, "highest_filled_level_eV": -3.28, "orbital_gap_eV": 1.09, "zero_point_energy_kJ_per_mol": 1479.0, "entropy_at_298_K_J_per_mol_K": 813, "strongest_harmonic_infrared_bands_[cm⁻¹,km/mol]": [[868, 1261], [1221, 1027], [1292, 1162], [1386, 461], [1570, 604]], "atoms_Å": "Ga 0.000 0.000 0.000; C -2.174 1.513 3.717; C -2.912 0.424 2.929; C -3.604 -0.522 3.901; C -3.959 1.073 2.017; C -1.895 -0.267 2.038; O -1.302 0.529 1.222; C -1.649 -1.637 2.117; C -0.739 -2.344 1.333; C -0.534 -3.840 1.486; C -0.842 -4.491 0.133; C -1.415 -4.464 2.559; C 0.939 -4.071 1.840; O -0.001 -1.813 0.424; H -1.421 1.078 4.378; H -1.680 2.213 3.045; H -2.888 2.064 4.332; H -2.896 -0.995 4.584; H -4.315 0.045 4.505; H -4.163 -1.302 3.382; H -3.491 1.766 1.319; H -4.502 0.319 1.444; H -4.680 1.623 2.625; H -2.210 -2.196 2.843; H -1.888 -4.345 -0.145; H -0.215 -4.073 -0.653; H -0.655 -5.565 0.194; H -1.214 -4.045 3.547; H -1.212 -5.535 2.608; H -2.477 -4.340 2.337; H 1.134 -5.143 1.909; H 1.187 -3.618 2.803; H 1.594 -3.646 1.081; C 3.249 3.032 0.849; C 3.474 2.078 -0.331; C 4.425 0.958 0.109; C 4.119 2.851 -1.473; C 2.148 1.465 -0.719; O 1.586 0.779 0.304; C 1.564 1.587 -1.974; C 0.362 1.075 -2.447; C -0.166 1.291 -3.846; C -1.526 1.995 -3.756; C -0.356 -0.074 -4.518; C 0.769 2.135 -4.702; O -0.479 0.322 -1.698; H 2.601 3.861 0.556; H 4.201 3.445 1.190; H 2.779 2.509 1.682; H 3.987 0.379 0.922; H 5.373 1.379 0.453; H 4.633 0.280 -0.722; H 3.491 3.680 -1.805; H 5.071 3.269 -1.137; H 4.324 2.208 -2.331; H 2.128 2.166 -2.687; H -1.960 2.112 -4.753; H -1.418 2.987 -3.311; H -2.218 1.419 -3.143; H -1.016 -0.707 -3.925; H -0.795 0.050 -5.512; H 0.602 -0.587 -4.629; H 0.915 3.131 -4.278; H 1.747 1.662 -4.818; H 0.338 2.258 -5.698"}}, {"species": "thd", "name": "the neutral radical of the 2,2,6,6-tetramethyl-3,5-heptanedionato ligand", "formula": "C11H19O2", "smiles": "CC(C)(C)C(=O)C=C([O])C(C)(C)C", "spin": "doublet", "⟨S²⟩_in_ωB97M-V": 0.768}], "run_times": ["search over shapes, conformers and spins, with the learned potential OrbMol-v2, 3 runs (32 to 97 atoms): 176 to 1,849 s each on 4 vCPUs (AMD EPYC, Intel Xeon).", "PBE0-D3(BJ) relaxations and vibrations, in the DFT code, 2 runs (65 to 97 atoms): 156 to 200 s each on one H200.", "single points in four functionals, with PBE0's charges and bond orders, in the DFT code, 2 runs (65 to 97 atoms): 55 to 85 s each on one H200.", "PBE0-D3(BJ) relaxations and vibrations, in the DFT code (32 atoms): 229 s on 16 vCPUs (AMD EPYC).", "single points in four functionals, with PBE0's charges and bond orders, in the DFT code (32 atoms): 104 s on 16 vCPUs (AMD EPYC).", "PBE0-D3(BJ) single points of the two unrelaxed fragments, in the DFT code (65 atoms): 32 s on 32 vCPUs (AMD EPYC)."]}